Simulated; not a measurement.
{"material": "amorphous As₃₉Ge₂₇Se₃₄", "family": "selector and phase-change alloys", "design": {"base": "As", "second": "Se", "second_percent": 34, "third": "Ge", "third_percent": 27, "fourth": null, "fourth_percent": 0}, "nominal_atomic_percent": {"As": 39.0, "Ge": 27.0, "Se": 34.0}, "method": "A learned potential (a NEP) cooled 6 melts of about 100 atoms (starting temperature 1200 K) at 0.7 K/ps, under 0.3 GPa, and another, PET-MAD, annealed them. r²SCAN+rVV10 then relaxed each glass's atoms and volume at 0 K. The melts were cooled under a load, which was chosen to bring six trial glasses near their measured densities. So fast a quench leaves more disorder than a real glass has, and the composition may really crystallise or unmix. VASP then calculated the cells in r²SCAN+rVV10 at one k-point, without spin. A cell counts as relaxed if no force is over 0.15 eV/Å. A learned potential proposes how the ions follow a strain or a field, and directions in which it slides are pinned. That can leave one cell's modulus a fifth too high. The moduli are Voigt's averages, an upper bound. Neighbours are counted within 0.4 Å of the sum of their covalent radii but not across four-membered rings, and their means are over the atoms. The mean bond length averages each kind of bond's median. The formation energy is from the elements' crystals and molecules, whose runs had their own cutoff and k-meshes, with no correction. The electrons' responses are plain r²SCAN's. The spectrum is of independent electrons on a finer mesh, with the empty bands raised by HSE06's shift. Tauc's line is fitted where α is 100,000 to 400,000 per cm. The index is at 1550 nm, from that spectrum alone. The index leaves out the defects' absorption, below the Tauc gap or under 0.25 eV in r²SCAN. A nearly gapless cell's index can be a fifth from the others'.", "check_against_measurements": {"summary": "Against measurements on chalcogenide films and glasses, this method's mean error, and its root-mean-square error in a change, were: density 3% low and 4% (32 cases, and 1 with no value); Young's modulus 14% low and 20% (32 cases); index 7% high and 11% (18 cases); dielectric constant κ 4% high and 24% (8 cases, and 2 with no value); Tauc gap 22% low and 29% (27 cases). Over amorphous materials of all sorts, they were 1% high and 2% for 50 bond lengths, and 1% high and 13% for 53 coordination numbers. Between like materials the Tauc gap did no better than predicting no change. There were too few cases to judge dielectric constant κ. No formation energy or thermal conductivity was compared.", "properties": {"density": {"bar": "met", "least_change_taken_as_resolved": "10%"}, "Young's modulus": {"bar": "missed, with an error in a change of 20%, against a bar of 13% and 44% for predicting no change", "least_change_taken_as_resolved": "22%"}, "refractive index": {"bar": "missed, with an error in a change of 11%, against a bar of 3.5% and 22% for predicting no change", "least_change_taken_as_resolved": "13%"}, "mean bond length": {"bar": "missed, with an error in a change of 2.7% among films, against a bar of 2% and 22% for predicting no change", "least_change_taken_as_resolved": "4%"}, "mean coordination number": {"bar": "missed, with an error in a change of 13% (15% among films), against a bar of 10% and 69% for predicting no change", "least_change_taken_as_resolved": "17%"}}, "failed": {"Tauc gap, between like materials": "an error in a change of 29%, against a bar of 9% and 24% for predicting no change"}}, "remarks": ["Tauc's line is fitted to the cells' mean r²SCAN spectrum of independent electrons, raised by that much, where α is 100,000 to 400,000 cm⁻¹."], "density_g_per_cm3": {"mean": 4.699, "standard_error": 0.034, "cells": 6}, "youngs_modulus_gpa": {"mean": 29.125, "standard_error": 0.954, "cells": 6}, "refractive_index": {"mean": 3.403, "standard_error": 0.094, "cells": 4}, "static_dielectric_constant": {"mean": 15.748, "standard_error": 1.454, "cells": 4}, "tauc_gap_ev": {"mean": 1.091, "standard_error": 0.08, "cells": 4}, "mean_coordination": {"mean": 2.923, "standard_error": 0.007, "cells": 6}, "mean_bond_length_angstrom": {"mean": 2.45, "standard_error": 0.002, "cells": 6}, "formation_energy_ev_per_atom": {"mean": -0.035, "standard_error": 0.002, "cells": 6}, "reuss_lower_bound_on_youngs_modulus_gpa": 27.123, "neighbours": {"As": {"As": {"number": 1.641, "median_distance_angstrom": 2.489}, "Ge": {"number": 0.991, "median_distance_angstrom": 2.484}, "Se": {"number": 0.397, "median_distance_angstrom": 2.422}}, "Ge": {"As": {"number": 1.432, "median_distance_angstrom": 2.484}, "Ge": {"number": 0.259, "median_distance_angstrom": 2.512}, "Se": {"number": 2.093, "median_distance_angstrom": 2.409}}, "Se": {"As": {"number": 0.456, "median_distance_angstrom": 2.422}, "Ge": {"number": 1.662, "median_distance_angstrom": 2.409}}}, "spectrum": {"note": "Near and below the gap it includes the defect states that so fast a quench leaves.", "photon_energy_ev": [0.1, 0.6, 1.1, 1.6, 2.1, 2.6, 3.1, 3.6, 4.1], "epsilon_2": [0.0, 0.016, 1.063, 3.383, 6.304, 8.828, 10.658, 11.682, 12.091]}, "notes_on_the_results": {"remarks": ["HSE06's highest filled and lowest empty levels at Γ, which may be a defect's, lie 0.96, 1.16, 1.28, 0.67 eV apart in the cells. It puts the six levels on each side of the gap 0.40 eV further apart, on average, than r²SCAN does.", "The cells' own indices are 3.614, 3.156, 3.392, 3.434, and those cells' mean density is 4.698 g/cm³."]}, "run_times": ["melt and quench on a learned NEP in LAMMPS, and an anneal on PET-MAD-S 1.6, 6 runs (97 to 103 atoms): 1,035 to 1,344 s each on 4 vCPUs (AMD EPYC).", "r²SCAN+rVV10 relaxation in VASP, 6 runs (97 to 103 atoms): 377 to 1,612 s each on 16 vCPUs (AMD EPYC).", "r²SCAN response to a field in VASP, 4 runs (97 to 103 atoms): 1,789 to 7,834 s each on 16 vCPUs (AMD EPYC, Intel Xeon).", "r²SCAN+rVV10 force constants in VASP, 4 runs (97 to 103 atoms): 529 to 682 s each on 16 vCPUs (AMD EPYC).", "r²SCAN+rVV10 elastic constants in VASP, 6 runs (97 to 103 atoms): 670 to 1,112 s each on 16 vCPUs (AMD EPYC).", "HSE06 levels in VASP, 4 runs (97 to 103 atoms): 130 to 201 s each on 16 vCPUs (AMD EPYC, Intel Xeon).", "r²SCAN optical spectrum in VASP, 4 runs (97 to 103 atoms): 320 to 563 s each on 16 vCPUs (AMD EPYC, Intel Xeon)."]}